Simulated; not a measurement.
{"formula": "Fe2CoAl8", "space_group": "C2/m", "property": "orbital make-up of the electronic states", "method": {"name": "r²SCAN, with Löwdin's projections of the states", "program": "our DFT code", "known_error": "In our tests on 61 crystals, our DFT code and VASP agreed within 0.05 eV on a centre and 1 point on a share nine times in ten, but another choice of orbitals often changes a share by 10 to 60% of itself, and typically moves a centre by 0.1 eV, or by 0.3 for an early metal's d and 0.7 for a metal's p."}, "notes": ["Our DFT code projects the states on free atoms' orbitals, made orthogonal by Löwdin's method, and our own script averages over energy, so counts and shares are approximate.", "A shell's centre is the mean energy of the middle 80% of its filled states, over all its element's atoms, and its marks are the means around their 10% and 90% points. Its count includes its share of the bonds, so a formally empty shell has one too.", "Energies are from the Fermi level, and states are counted down to −12 eV, or −17 for Al 3p. A shell may have gaps between its marks, so its centre is a mean and needn't be a level. Weight in a distant band can pull a mark far out, and the centre too.", "Densities of states are of both spins, and are converged to about 5%, except beside narrow peaks and in dips. Those at the Fermi level are averaged over about 0.1 eV, so beside a steep edge they take in its tail.", "The rest of the states lies in shells that aren't named, such as most elements' outer s, or in no orbital, as between the atoms. Most metals' empty p shells aren't projected on, so their neighbours' counts and shares take in part of that weight.", "The remaining notes are on the crystal's structure and ground state.", "r²SCAN puts the magnetic metals Cr, Fe and Co too low in energy beside many of their compounds, so one that has been made can seem unstable, most of all where that element is among its competing phases.", "r²SCAN can give a metal moments that are too large, or that the real one lacks, and can choose the wrong order."], "caution": "The crystal's structure or ground state is in some doubt; see the notes after the results.", "structure": {"cell": {"a": 16.324, "b": 4.071, "c": 4.935, "beta": 106.57}, "sites": [["Fe", "4i", 0.3078, 0, 0.2054], ["Co", "2a", 0, 0, 0], ["Al", "4i", 0.0865, 0, 0.4756], ["Al", "4i", 0.1517, 0, 0.0218], ["Al", "4i", 0.2624, 0, 0.6711], ["Al", "4i", 0.4559, 0, 0.1814]], "relaxed_in": "r²SCAN", "starting_structure": "a calculated one from the Alexandria database"}, "values": {"filled_shells": {"Fe 3d": {"electrons_per_atom": 7.1, "centre_eV": -1.77, "lower_mark_eV": -3.7, "upper_mark_eV": -0.6}, "Co 3d": {"electrons_per_atom": 8.2, "centre_eV": -1.87, "lower_mark_eV": -3.4, "upper_mark_eV": -0.8}, "Al 3p": {"electrons_per_atom": 2.2, "centre_eV": -4.03, "lower_mark_eV": -8.2, "upper_mark_eV": -1.0}}, "states_at_the_fermi_level_per_eV_per_atom": 0.33, "mean_states_per_eV_per_atom_in_ranges_from_the_fermi_level": {"−1.5 to 0 eV": 0.77, "−0.3 to 0 eV": 0.33, "0 to 0.3 eV": 0.33, "0 to 1.5 eV": 0.34}, "shares_at_the_fermi_level_percent": {"Fe 3d": 38, "Al 3p": 36, "Co 3d": 15, "the rest": 10}, "states_at_the_fermi_level_per_eV_per_atom_of_its_element": {"Fe 3d": 0.68, "Co 3d": 0.55, "Al 3p": 0.16}}, "ground_state": {"method": "r²SCAN", "program": "our DFT code", "energy_above_hull_meV_per_atom": 102, "magnetic_order": "antiferromagnetic"}, "notes_on_the_results": {"notes": ["Within 1.5 eV of the Fermi level the density of states, per eV and atom and averaged over about 0.1 eV, is highest (1.14) at −1.40 eV. Within 1.5 eV of the Fermi level it is lowest (0.28) at +1.10 eV.", "The remaining notes are on the crystal's structure and ground state.", "In its magnetic order, a distortion strains the crystal by up to 0.5% and shifts atoms by up to 0.03 Å, which is averaged out in the structure that is given."]}, "run_times": {"this_property": ["Our DFT code, r²SCAN single point with density of states (22 atoms, 180 k-points, 1,089-point k-mesh for the density of states, spin-polarised): 5.7 min on 16 vCPUs (AMD EPYC)."]}}